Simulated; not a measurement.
{"formula": "Mg2Pt4CuSi3", "space_group": "P-4m2", "property": "Bader charges", "method": {"name": "r²SCAN, with Bader's analysis of the density", "program": "our DFT code", "known_error": "In our tests on over 100 crystals, our DFT code's and VASP's mean charges of an element differed by 0.01 e in the median, and by about 0.3 e at most, in perchlorates, where our DFT code's match a calculation with all the electrons."}, "notes": ["Sites are numbered by element in the order of the structure's list, and are given only where an element's atoms differ by 0.05 e or more.", "A Bader charge is not an oxidation state: in a salt it's usually smaller, and in an alloy it also counts how the atoms share the space.", "Our own script averages the atoms' charges, and gives any maximum of the density on a bond between two like atoms of a non-metal or metalloid to those atoms.", "Electrons between the atoms, as in an electride, count as an atom's unless the density has a maximum there.", "The values leave out spin–orbit coupling."], "structure": {"cell": {"a": 3.873, "c": 10.807}, "sites": [["Mg", "2g", 0, 0.5, 0.282], ["Pt", "1a", 0, 0, 0], ["Pt", "1b", 0.5, 0.5, 0], ["Pt", "2g", 0, 0.5, 0.6514], ["Cu", "1c", 0.5, 0.5, 0.5], ["Si", "1d", 0, 0, 0.5], ["Si", "2g", 0, 0.5, 0.8632]], "relaxed_in": "r²SCAN", "starting_structure": "a calculated one from the Alexandria database"}, "values": {"mean_charges_e": {"Mg": 1.65, "Pt": -1.63, "Cu": 0.13, "Si": 1.03}, "charges_of_unlike_sites_e": {"Pt1": -1.16, "Pt2": -1.16, "Pt3": -2.1, "Si1": 0.5, "Si2": 1.3}, "mean_basin_volumes_Å3": {"Mg": 6.3, "Pt": 24.9, "Cu": 12.3, "Si": 12.5}}, "ground_state": {"method": "r²SCAN", "program": "our DFT code", "energy_above_hull_meV_per_atom": 96, "magnetic_order": "none"}, "run_times": {"this_property": ["Our DFT code, r²SCAN single point with Bader charges (10 atoms, 588 k-points): 53 s on 4 vCPUs (Intel Xeon)."]}}